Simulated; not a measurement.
{"formula": "SrDy2S4", "space_group": "Pnma", "property": "electric field gradients and quadrupole couplings", "method": {"name": "r²SCAN", "program": "our DFT code", "known_error": "In our tests on 74 crystals, 83 quadrupole couplings of various elements lay typically 10% from the measured ones, and within 25% four times in five, though small ones can be far off."}, "notes": ["The gradients are for atoms at rest. Vzz is the tensor's principal value of largest size. A coupling is the size of eQVzz/h, for the isotope's tabulated quadrupole moment Q (Stone, IAEA, INDC(NDS)-0833, 2021). A site's number counts its element's sites in the structure's order.", "Any hyperfine field from the 4f moments of Dy is left out.", "The remaining notes are on the crystal's structure and ground state.", "Dy is calculated as trivalent, with its 4f electrons held in the core, so their moment and levels are left out. Its PAW file is pslibrary's, regenerated with an added f projector that was set by agreement with VASP.", "The gap in r²SCAN is usually too narrow, but the 4f levels that are left out, above all Pr's and Tb's, can really lie inside a wide gap, and make the real one narrower still."], "caution": "Some of these results are doubtful; see the notes after them.", "structure": {"cell": {"a": 12.018, "b": 3.986, "c": 14.331}, "sites": [["Sr", "4c", 0.2421, 0.25, 0.1619], ["Dy", "4c", 0.0674, 0.25, 0.3897], ["Dy", "4c", 0.0813, 0.25, 0.8992], ["S", "4c", 0.0859, 0.25, 0.5783], ["S", "4c", 0.2929, 0.25, 0.8259], ["S", "4c", 0.3704, 0.25, 0.5272], ["S", "4c", 0.4767, 0.25, 0.284]], "relaxed_in": "r²SCAN", "starting_structure": "a calculated one from the Materials Project"}, "values": {"sites": {"Sr": {"Vzz_1e21_V_per_m2": 0.101, "asymmetry": 0.76, "isotope": "87Sr", "quadrupole_coupling_size_MHz": 0.746, "highest_NQR_line_MHz": 0.118}, "Dy1": {"Vzz_1e21_V_per_m2": null}, "Dy2": {"Vzz_1e21_V_per_m2": null}, "S1": {"Vzz_1e21_V_per_m2": -1.9, "asymmetry": 0.65, "Vzz_axis": "at 24° to its shortest bond (to Dy)", "isotope": "33S", "quadrupole_coupling_size_MHz": 3.19, "highest_NQR_line_MHz": 1.7}, "S2": {"Vzz_1e21_V_per_m2": -1.67, "asymmetry": 0.18, "Vzz_axis": "towards a neighbouring Dy", "isotope": "33S", "quadrupole_coupling_size_MHz": 2.8, "highest_NQR_line_MHz": 1.41}, "S3": {"Vzz_1e21_V_per_m2": -1.18, "asymmetry": 0.13, "Vzz_axis": "towards a neighbouring Dy", "isotope": "33S", "quadrupole_coupling_size_MHz": 1.99, "highest_NQR_line_MHz": 0.997}, "S4": {"Vzz_1e21_V_per_m2": -2.19, "asymmetry": 0.55, "Vzz_axis": "along b", "isotope": "33S", "quadrupole_coupling_size_MHz": 3.68, "highest_NQR_line_MHz": 1.93}}}, "ground_state": {"method": "r²SCAN", "program": "our DFT code", "energy_above_hull_meV_per_atom": 0, "magnetic_order_without_4f_moments": "none"}, "notes_on_the_results": {"notes": ["In 10²¹ V/m², Vzz comes out as +6.95 (asymmetry 0.88) at Dy1 and −2.33 (asymmetry 0.81) at Dy2. That isn't given as a value, since the 4f electrons are frozen as a round shell, which leaves out their own gradient.", "By Löwdin's projections, S1's p orbital along the axis of Vzz holds 1.62 electrons, and the two across it 1.59 each on average; S2's p orbital along the axis of Vzz holds 1.62 electrons, and the two across it 1.61 each on average; S4's p orbital along the axis of Vzz holds 1.63 electrons, and the two across it 1.59 each on average. These counts move charge from anions to cations, so they compare only between sites with like neighbours, and to about 0.03 electron. In our tests an imbalance of under 0.2 electron followed the gradient poorly.", "Where the asymmetry is near 1, Vzz's sign and axis say little."]}, "run_times": {"this_property": ["Our DFT code, r²SCAN single point with electric field gradients (28 atoms, 56 k-points): 15 s on 16 vCPUs (AMD EPYC).", "Our DFT code, r²SCAN single point (28 atoms, 56 k-points): 26 s on 16 vCPUs (AMD EPYC).", "Together these used 11 vCPU-minutes."]}}